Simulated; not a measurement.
{"formula": "Y3HfSb4", "space_group": "P2/c", "property": "relaxed structure and formation energy", "method": {"name": "r²SCAN+rVV10", "program": "dft"}, "notes": ["A learned potential took the relaxation's first steps, and DFT finished it. No distortion of lower symmetry was looked for, except any that an order of spins or orbitals brings, so the crystal may be unstable against one.", "The values with spin–orbit coupling rest on a further run, with no atom moved. All the others leave it out.", "The hull is built from a list of measured and predicted phases of these elements, in the same method. Most of those were relaxed by a learned potential and then loosely by DFT, which in a few left the potential's cell as it was.", "In our tests the cohesive energies of 22 transition metals missed by 0.4 eV per atom on average, and a compound carries its elements' errors in proportion.", "The states at the Fermi level are averaged over about 0.1 eV.", "A label such as Y1 counts that element's sites, in the structure's order.", "The formation energy is relative to hcp Y (ferromagnetic in r²SCAN+rVV10, unlike the real metal; the moments lower that metal by about 40 meV per Y atom), hcp Hf and rhombohedral Sb.", "Our list of phases has no other structure of this formula, so none was compared."], "structure": {"cell": {"a": 7.44, "b": 8.578, "c": 7.418, "beta": 109.54}, "sites": [["Y", "2e", 0, 0.125, 0.25], ["Y", "2e", 0, 0.6254, 0.25], ["Y", "2f", 0.5, 0.3746, 0.25], ["Hf", "2f", 0.5, 0.8745, 0.25], ["Sb", "4g", 0.2563, 0.3679, 0.5069], ["Sb", "4g", 0.2632, 0.1179, 0.9997]], "relaxed_in": "r²SCAN+rVV10", "before_relaxation": {"source": "a calculated one from the Alexandria database", "space_group": "P2/c", "cell": {"a": 7.466, "b": 8.638, "c": 7.447, "beta": 109.56}, "sites": [["Y", "2e", 0, 0.1251, 0.25], ["Y", "2e", 0, 0.6253, 0.25], ["Y", "2f", 0.5, 0.3748, 0.25], ["Hf", "2f", 0.5, 0.8743, 0.25], ["Sb", "4g", 0.2563, 0.3681, 0.5068], ["Sb", "4g", 0.2631, 0.1181, 0.9998]]}}, "values": {"formation_energy_eV_per_atom": -1.17, "energy_above_hull_meV_per_atom": 46, "cohesive_energy_eV_per_atom": 5.03, "band_gap_eV": 0.0, "states_at_fermi_level_per_eV_per_atom": 0.27, "unenhanced_sommerfeld_coefficient_mJ_per_K2_per_mol_of_atoms": 0.64, "density_g_per_cm3": 6.94, "volume_Å3_per_atom": 27.89, "magnetic_order": "none", "formation_energy_with_spin_orbit_eV_per_atom": -1.172, "band_gap_with_spin_orbit_eV": 0.0, "states_at_fermi_level_with_spin_orbit_per_eV_per_atom": 0.28, "dimensions_of_bonding": 3, "is_polar": false, "nearest_neighbours_Å": {"Hf–Sb": 2.95, "Y–Sb": 3.03}, "neighbours": {"Y1": "6 Sb (4 at 3.03 and 2 at 3.12 Å) [octahedron, angles 87 to 93°]", "Y2": "6 Sb (2 at 3.03, 2 at 3.11 and 2 at 3.12 Å) [octahedron]", "Y3": "6 Sb at 3.04 Å [octahedron, angles 87 to 93°]", "Hf": "6 Sb at 2.95 Å [octahedron]", "Sb1": "1 Hf at 2.95 Å and 5 Y (2 at 3.03, 2 at 3.04 and 1 at 3.12 Å)", "Sb2": "2 Hf at 2.95 Å and 4 Y at 3.03 to 3.12 Å"}, "lowest_mixture_of_other_formulas": [{"formula": "YSb", "space_group": "Fm-3m", "share_of_atoms": 0.75, "formation_energy_eV_per_atom": -1.405, "structure_is_from": "the Materials Project"}, {"formula": "HfSb", "space_group": "Cmcm", "share_of_atoms": 0.25, "formation_energy_eV_per_atom": -0.651, "structure_is_from": "the Materials Project"}], "energy_above_that_mixture_meV_per_atom": 46}, "notes_on_the_results": {"notes": ["No lower state came from starting with parallel or opposed spins.", "Its electrons could fill whole bands, but these overlap the next by at least 1.38 eV."], "on_the_method": {"known_error": "On compounds with a large volume per atom in our tests, it missed measured formation enthalpies by 0.06 eV per atom and volumes by 1.7% on average. Its competing phases and elements may have used any of our builds. Put on one zero, their energies agreed within 0.13 meV per atom in nine of ten, but about one magnetic run in fifty ended in another state."}}, "run_times": {"relaxation_and_ground_state": ["The learned potential PET-MAD, first guess at the structure, which DFT may not use (16 atoms): 11 s on 4 vCPUs (AMD EPYC).", "r²SCAN+rVV10 single point, 14 runs: from 10 s (16 atoms, 64 k-points, light settings) to 51 s (32 atoms, 36 k-points, spin-polarised, light settings) on 16 vCPUs (Intel Xeon), summing to 5.9 min.", "r²SCAN+rVV10 relaxation, 2 runs (16 atoms, 4 steps): 22 s (90 k-points) and 84 s (192 k-points) on 16 vCPUs (Intel Xeon).", "r²SCAN+rVV10 single point with band energies (16 atoms, 120 k-points, bands at 174 k-points): 76 s on 16 vCPUs (Intel Xeon).", "r²SCAN+rVV10 single point with density of states (16 atoms, 40 k-points, 320-point k-mesh for the density of states): 27 s on 16 vCPUs (Intel Xeon).", "r²SCAN+rVV10+SOC single point with density of states (16 atoms, 40 k-points, 320-point k-mesh for the density of states): 95 s on 16 vCPUs (Intel Xeon).", "Together these used 2.9 vCPU-hours."]}}